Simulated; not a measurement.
{"formula": "VFe3Ga", "space_group": "Cmcm", "property": "relaxed structure and formation energy", "method": {"name": "r²SCAN", "program": "dft", "known_error": "On magnetic metals in our tests, it missed measured formation enthalpies by 0.08 eV per atom and volumes by 2% on average. Its competing phases and elements may have used any of our builds. Put on one zero, their energies agreed within 0.13 meV per atom in nine of ten, but about one magnetic run in fifty ended in another state."}, "notes": ["A learned potential took the relaxation's first steps, and DFT finished it. No distortion of lower symmetry was looked for, except any that an order of spins or orbitals brings, so the crystal may be unstable against one.", "The hull is built from a list of measured and predicted phases of these elements, in the same method. Most of those were relaxed by a learned potential and then loosely by DFT, which in a few left the potential's cell as it was.", "In our tests the cohesive energies of 22 transition metals missed by 0.4 eV per atom on average, and a compound carries its elements' errors in proportion.", "The states at the Fermi level are averaged over about 0.1 eV.", "A label such as Fe1 counts that element's sites, in the structure's order.", "The formation energy is relative to bcc V, ferromagnetic bcc Fe and α-Ga.", "Our list of phases has no other structure of this formula, so none was compared.", "r²SCAN puts the magnetic metals Cr, Fe and Co too low in energy beside many of their compounds, so one that has been made can seem unstable, most of all where that element is among its competing phases. In our tests, the formation energies of CoSb, Co₂P, Zr₂Co, HfCo₂, FeGe, FeSi and Cr₃Si lay about 0.1 to 0.2 eV per atom above measured ones, but those of Pt's alloys with Cr or Fe (CrPt₃, FePt, FePt₃ and Fe₃Pt) lay about as far below.", "r²SCAN can give a metal moments that are too large, or that the real one lacks, and can choose the wrong order."], "caution": "Some of these results are doubtful; see the notes after them.", "values": {"formation_energy_eV_per_atom": -0.128, "energy_above_hull_meV_per_atom": 29, "cohesive_energy_eV_per_atom": 4.43, "band_gap_eV": 0.0, "states_at_fermi_level_per_eV_per_atom": 0.6, "unenhanced_sommerfeld_coefficient_mJ_per_K2_per_mol_of_atoms": 1.41, "density_g_per_cm3": 7.72, "volume_Å3_per_atom": 12.39, "magnetic_order": "ferrimagnetic", "kind_of_order_is_decided_in_this_method": false, "net_moment_μB_per_formula_unit": 5.93, "dimensions_of_bonding": 3, "is_polar": false, "nearest_neighbours_Å": {"Fe–Fe": 2.45, "V–Fe": 2.51, "Fe–Ga": 2.54}, "neighbours": {"V": "9 Fe at 2.51 to 2.78 Å and 5 Ga (1 at 2.81 and 4 at 2.98 Å)", "Fe1": "5 Fe (2 at 2.45, 2 at 2.47 and 1 at 2.86 Å), 3 Ga (2 at 2.54 and 1 at 2.69 Å) and 2 V at 2.59 Å", "Fe2": "4 V at 2.51 Å, 4 Ga (2 at 2.54 and 2 at 2.56 Å) and 2 Fe at 2.86 Å", "Fe3": "5 Fe (4 at 2.47 and 1 at 2.86 Å), 2 Ga at 2.54 Å and 3 V (2 at 2.57 and 1 at 2.78 Å)", "Ga": "9 Fe (6 at 2.54, 2 at 2.56 and 1 at 2.69 Å) and 5 V (1 at 2.81 and 4 at 2.98 Å)"}, "lowest_mixture_of_other_formulas": [{"formula": "Fe3Ga", "space_group": "Pm-3m", "share_of_atoms": 0.4, "formation_energy_eV_per_atom": -0.126, "structure_is_from": "the Materials Project"}, {"formula": "VFe3", "space_group": "Immm", "share_of_atoms": 0.4, "formation_energy_eV_per_atom": -0.115, "structure_is_from": "our own calculations"}, {"formula": "VGa", "space_group": "P4/mmm", "share_of_atoms": 0.2, "formation_energy_eV_per_atom": -0.301, "structure_is_by_analogy": true}], "energy_above_that_mixture_meV_per_atom": 29}, "structure": {"cell": {"a": 4.217, "b": 13.99, "c": 4.202}, "sites": [["V", "4c", 0, 0.1522, 0.25], ["Fe", "4c", 0, 0.5452, 0.25], ["Fe", "4c", 0, 0.7497, 0.25], ["Fe", "4c", 0, 0.9538, 0.25], ["Ga", "4c", 0, 0.353, 0.25]], "relaxed_in": "r²SCAN", "before_relaxation": {"source": "a calculated one from the Alexandria database", "space_group": "Cmcm", "cell": {"a": 4.053, "b": 14.419, "c": 4.051}, "sites": [["V", "4c", 0, 0.1519, 0.25], ["Fe", "4c", 0, 0.5474, 0.25], ["Fe", "4c", 0, 0.7498, 0.25], ["Fe", "4c", 0, 0.953, 0.25], ["Ga", "4c", 0, 0.3511, 0.25]]}}, "notes_on_the_results": {"notes": ["The magnetic order is undecided, since the lowest states are too close to rank with confidence."]}, "run_times": {"relaxation_and_ground_state": ["The learned potential PET-OMat, first guess at the structure, which DFT may not use (10 atoms): 8 s on 4 vCPUs (AMD EPYC).", "r²SCAN single point, 5 runs (10 atoms, spin-polarised): from 35 s (72 k-points) to 2.0 min (280 k-points, light settings) on 4 vCPUs (AMD EPYC), summing to 6.6 min.", "r²SCAN relaxation, 5 runs (spin-polarised): from 18 s (10 atoms, 336 k-points, 7 steps) to 46 s (10 atoms, 336 k-points, 12 steps) on 16 vCPUs (AMD EPYC), summing to 2.7 min.", "r²SCAN single point, 36 runs (10 atoms, light settings): from 10 s (280 k-points) to 42 s (280 k-points, spin-polarised) on 4 vCPUs (AMD EPYC), summing to 17 min.", "r²SCAN single point, 22 runs (spin-polarised): from 9 s (20 atoms, 140 k-points, light settings) to 27 s (20 atoms, 360 k-points) on 16 vCPUs (AMD EPYC), summing to 5.0 min.", "r²SCAN single point with band energies (10 atoms, 720 k-points, bands at 289 k-points, spin-polarised): 26 s on 16 vCPUs (AMD EPYC).", "Together these used 3.7 vCPU-hours."]}}